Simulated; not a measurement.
{"film": "hydrogenated amorphous silicon carbonitride (SiCN:H) with 21% H", "guest": "Mo", "method": "Plane-wave PAW DFT in our DFT code, at Γ, in fixed periodic cells with one added atom of the guest. Many starts were proposed by a learned potential, and r²SCAN found every structure here, with a cutoff of 330 eV, coarse grids and a held total spin. Energies are single points at those structures, with a free spin and the program's search for lower electronic states, in r²SCAN, r²SCAN+rVV10 and PBEsol at 570 eV, and in HSE06 and DD-PBE0 at 510 eV. (The cutoffs are smooth, and the program's warnings quote their upper ends, 10% higher.) Another method may prefer another site, spin or path than r²SCAN's. DD-PBE0 is PBE0 with 1/ε∞ of exact exchange, here 0.23. A full shell with a wide gap was tested for a magnetic state only in r²SCAN. There is no spin–orbit coupling, and no thermal or zero-point term. A cell's highest filled and lowest empty Kohn–Sham levels are given where they lie at the guest, shifted for its images, which can put them outside the gap.", "cells": "The film is modelled by 5 periodic cells, with no surface, which were chosen from 12 for a low energy and a wide gap. Each was built from chosen groups, with no dangling bond, by Wooten, Winer and Weaire's bond switching on our own rough springs, at a chosen 2.35 g/cm³, so its chemistry is assumed, and a deposited film has more defects. The learned potential PET-MAD-S 1.6 then relaxed each, with or without a brief anneal, and kept whichever of 60 or more local disturbances lowered it, and r²SCAN+rVV10 relaxed it to zero stress. This record uses 2 of them. Once relaxed, the first has one twofold N.", "check_against_measurements": "We found no measured energy of solution or charge level to check these against. Ten ions' bonds in silica, two silicate glasses and As₂Se₃ were a mean of 3.7% from those in X-ray absorption, and mostly too long, which missed our mark of 3%. The measured ions have compensating charges nearby, which these lack, and six are in a glass of another composition.", "known_errors": "Cells scatter by a median 0.14 eV, and in 10 trials another seed's first search moved the stablest energy by a mean of 0.15 eV (each about 6% of a typical one), and at worst by 0.65 eV. In cells four times as large, 9 energies at charge +1 moved by a mean of 0.02 eV (about 1%), 16 at +2 by 0.10 eV (2%), and 10 at higher charges by 0.25 eV (5%), and at worst by 0.53 eV. About a tenth of charged sites have a potential that is centred away from the guest, and can be further off. VASP's r²SCAN, at the same structures, differed from 21 energies of solution by a mean of 0.04 eV (1.5%). A search twice as hard found a site over 0.1 eV lower for 16 of 81 charges, and ended that much higher for 3. Real films have rarer and deeper sites, and other defects, than a few small cells do, and their density may differ.", "film_alone": {"atoms_in_a_cell": {"Si": 46, "N": 32, "C": 26, "H": 28}, "density_g_per_cm3": 2.51, "r²SCAN_permittivity_at_Γ_as_a_median_of_three_cells": {"static": 7.48, "optical": 4.29}, "gap_at_Γ_eV": {"r²SCAN": 3.16, "r²SCAN+rVV10": 3.14, "PBEsol": 2.68, "HSE06": 3.91, "DD-PBE0": 4.5}, "flaws_summed_over_these_cells": {"N with 2 bonds": 1, "C with 5 bonds": 1, "Si with 5 bonds": 1, "N with 4 bonds": 1}}, "definitions": "An energy of solution is that of moving one atom from its own crystal (bcc Mo, relaxed in each semilocal method on a dense mesh), or from the vacuum, to the lowest site found in a cell. Any electrons go to or from the middle of that method's gap. A real contact sets another Fermi level, and each eV higher adds the charge × 1 eV, so a negative energy needn't mean that the metal dissolves. A charge is the whole cell's, and needn't be the guest's oxidation state. Its images are corrected by Kumagai and Oba's scheme. Charges from 0 to +4 were tried. A learned potential relaxed over 100 starts in a cell, in its voids and its bonds, and at each charge r²SCAN relaxed the lowest few and some others. In cell 2 r²SCAN also started from low sites found there for Cr. The guest replaces no atom, so a slow reaction with the film could end lower. A charge has values only if r²SCAN leaves no loose electron, hole or spin in the film in at least half of the cells, though the film's own bonds may take up or give a pair of electrons. A level under 0 or over the gap lies in a band. Two of the film's atoms count as bonded up to 0.33 Å over their covalent radii's sum, unless both are Si, Ge, B or P and they share two or more N, O or C neighbours. A bond is listed as broken or made only if their distance also changes by over 0.5 Å, and a metal's contacts with metals, Si or Ge aren't listed.", "stablest_charge_at_mid-gap": {"r²SCAN": "0", "r²SCAN+rVV10": "0", "PBEsol": "0", "HSE06": "0", "DD-PBE0": "0"}, "references'_moments_μB": {"the_free_atom": 6.0}, "mean_charge_levels_over_the_valence_edge_eV": {"r²SCAN": {"+4/+3": -0.92, "+3/+2": 0.06, "+2/+1": 0.31, "+1/0": 1.07}, "r²SCAN+rVV10": {"+4/+3": -0.92, "+3/+2": 0.06, "+2/+1": 0.31, "+1/0": 1.1}, "PBEsol": {"+4/+3": -0.93, "+3/+2": -0.33, "+2/+1": 0.21, "+1/0": 1.31}, "HSE06": {"+4/+3": -0.48, "+3/+2": 0.56, "+2/+1": 0.78, "+1/0": 1.67}, "DD-PBE0": {"+4/+3": -0.18, "+3/+2": 0.85, "+2/+1": 1.08, "+1/0": 1.97}}, "methods_agree_on": {"the_stablest_charge": true, "the_sign_from_its_crystal": true, "the_sign_from_the_free_atom": true}, "by_charge": {"+1": {"mean_from_its_crystal_eV": {"r²SCAN": 0.97, "r²SCAN+rVV10": 0.9, "PBEsol": 1.04}, "mean_from_the_free_atom_eV": {"r²SCAN": -4.64, "r²SCAN+rVV10": -5.09, "PBEsol": -6.08, "HSE06": -4.46, "DD-PBE0": -4.5}, "r²SCAN_lowest_sites": {"cell 1": {"charge_correction_in_that_eV": 0.19, "film's_bonds_changed": {"broken": {"Si–H": 1, "Si–C": 3, "Si–N": 1}, "made": {"Si–C": 2, "Si–H": 1, "Si–N": 1}}, "neighbours_Å": "N 2.08, N 2.09, C 2.16, Si 2.38, Si 2.39, N 2.41", "guest's_Bader_charge_e": 1.05, "cell's_moment_μB": 1.0, "guest's_Hirshfeld_moment_μB": 0.86, "highest_filled_level": {"over_the_film's_valence_edge_eV": 0.61, "share_on_the_guest": 0.62}, "lowest_empty_level": {"over_the_film's_valence_edge_eV": 2.13, "share_on_the_guest": 0.46}, "atoms_within_3.6_Å_of_the_guest_xyz": "N -1.21 -1.69 0.06; N 0.15 0.96 1.85; C 1.38 -1.45 0.83; Si -1.47 1.34 1.30; Si 1.43 0.82 -1.74; N 0.33 -0.58 -2.32; Si 0.14 -2.71 0.33; N -1.24 2.51 0.00; N 2.94 0.37 -0.95; Si 2.83 -1.28 -0.25; H 2.21 2.21 -0.37; Si 1.43 2.08 1.95; Si -1.29 -0.16 -3.04; Si -2.68 -1.84 -0.73; H -1.53 -0.88 2.90; C 1.81 2.92 0.34; Si 1.09 -2.21 -2.48; C -3.32 0.85 0.89; Si 1.33 -2.05 2.63; C -2.93 -0.50 -2.03"}, "cell 2": {"from_its_crystal_eV": 1.77, "charge_correction_in_that_eV": 0.21, "film's_bonds_changed": {"broken": {"Si–N": 2, "Si–C": 1}}, "neighbours_Å": "H 1.97, N 2.10, N 2.14, N 2.31, Si 2.37, C 2.44, Si 2.48", "guest's_Bader_charge_e": 1.03, "cell's_moment_μB": 1.0, "guest's_Hirshfeld_moment_μB": 0.82, "highest_filled_level": {"over_the_film's_valence_edge_eV": -0.2, "share_on_the_guest": 0.34}, "lowest_empty_level": {"over_the_film's_valence_edge_eV": 1.04, "share_on_the_guest": 0.5}, "atoms_within_3.6_Å_of_the_guest_xyz": "H -0.68 1.79 -0.47; N -1.19 -0.36 -1.70; N 0.09 -2.12 0.23; N 1.91 -0.80 -1.02; Si 2.32 0.46 0.11; C 1.79 -0.32 1.63; Si -1.11 -0.52 2.15; Si -0.92 1.33 -1.97; Si 1.04 -2.00 1.79; N 0.76 1.27 -2.52; Si 1.29 -2.50 -1.02; Si 1.34 -0.43 -2.67; Si -1.64 -2.72 0.40; N -2.47 -1.53 1.40; H -1.91 2.22 1.50; Si -1.24 -1.96 -2.42; H -3.01 1.61 0.26; H 0.33 1.33 3.18; C -0.20 -1.88 3.06"}}}, "+2": {"mean_from_its_crystal_eV": {"r²SCAN": 2.24, "r²SCAN+rVV10": 2.15, "PBEsol": 2.18}, "mean_from_the_free_atom_eV": {"r²SCAN": -3.38, "r²SCAN+rVV10": -3.83, "PBEsol": -4.94, "HSE06": -3.29, "DD-PBE0": -3.33}, "r²SCAN_lowest_sites": {"cell 1": {"charge_correction_in_that_eV": 0.81, "film's_bonds_changed": {"broken": {"Si–H": 1, "Si–C": 3, "Si–N": 1}, "made": {"Si–C": 2, "Si–H": 1, "Si–N": 1}}, "neighbours_Å": "N 1.96, N 2.02, C 2.03, N 2.34, Si 2.40", "guest's_Bader_charge_e": 1.31, "cell's_moment_μB": 0, "highest_filled_level": {"over_the_film's_valence_edge_eV": -0.31, "share_on_the_guest": 0.48}, "lowest_empty_level": {"over_the_film's_valence_edge_eV": 0.89, "share_on_the_guest": 0.57}, "atoms_within_3.6_Å_of_the_guest_xyz": "N 0.11 1.16 1.58; N -1.28 -1.56 0.02; C 1.31 -1.31 0.83; N 0.24 -0.43 -2.29; Si 1.36 0.97 -1.73; Si -1.53 1.53 1.18; Si 0.04 -2.63 0.32; Si 2.78 -1.14 -0.28; N -1.33 2.72 -0.08; N 2.87 0.52 -0.94; H 2.15 2.40 -0.40; Si 1.38 2.25 1.91; Si -2.77 -1.70 -0.77; H -1.59 -0.72 2.86; Si -1.38 -0.01 -3.05; Si 1.02 -2.07 -2.48; Si 1.26 -1.91 2.65; C 1.75 3.11 0.31; C -3.36 0.99 0.85"}, "cell 2": {"from_its_crystal_eV": 3.45, "charge_correction_in_that_eV": 0.86, "film's_bonds_changed": {"broken": {"Si–N": 2, "Si–C": 1}}, "neighbours_Å": "H 1.97, N 2.06, N 2.09, N 2.28, C 2.47, Si 2.52, Si 2.55", "guest's_Bader_charge_e": 1.31, "cell's_moment_μB": 2.0, "guest's_Hirshfeld_moment_μB": 1.48, "lowest_empty_level": {"over_the_film's_valence_edge_eV": 0.02, "share_on_the_guest": 0.45}}}}, "+3": {"mean_from_its_crystal_eV": {"r²SCAN": 3.76, "r²SCAN+rVV10": 3.66, "PBEsol": 3.85}, "mean_from_the_free_atom_eV": {"r²SCAN": -1.86, "r²SCAN+rVV10": -2.32, "PBEsol": -3.27, "HSE06": -1.9, "DD-PBE0": -1.93}, "r²SCAN_lowest_sites": {"cell 1": {"charge_correction_in_that_eV": 1.81, "film's_bonds_changed": {"broken": {"Si–H": 1, "Si–C": 3, "Si–N": 1}, "made": {"Si–C": 2, "Si–H": 1, "Si–N": 1}}, "neighbours_Å": "N 1.93, N 1.98, C 1.98, N 2.29, Si 2.43", "guest's_Bader_charge_e": 1.55, "cell's_moment_μB": 1.0, "guest's_Hirshfeld_moment_μB": 0.75, "highest_filled_level": {"over_the_film's_valence_edge_eV": -1.23, "share_on_the_guest": 0.37}, "lowest_empty_level": {"over_the_film's_valence_edge_eV": 0.24, "share_on_the_guest": 0.54}, "atoms_within_3.6_Å_of_the_guest_xyz": "N -0.10 1.21 1.50; N -1.38 -1.42 0.05; C 1.25 -1.30 0.83; N 0.15 -0.33 -2.26; Si 1.24 1.10 -1.78; Si -0.09 -2.58 0.35; Si -1.69 1.76 1.17; N 2.69 0.61 -0.92; Si 2.69 -1.08 -0.29; H 1.98 2.52 -0.41; Si 1.17 2.35 1.90; N -1.47 2.90 -0.09; Si 0.92 -1.99 -2.47; Si -2.88 -1.57 -0.76; H -1.69 -0.59 2.86; Si -1.51 0.12 -3.03; Si 1.14 -1.82 2.69; C -0.02 -3.25 -1.39; C 1.58 3.21 0.32"}, "cell 2": {"from_its_crystal_eV": 4.92, "charge_correction_in_that_eV": 1.65, "film's_bonds_changed": {"broken": {"Si–C": 4, "Si–N": 2}, "made": {"Si–N": 1, "C–C": 1}}, "neighbours_Å": "H 1.84, C 2.03, N 2.07, N 2.32", "guest's_Bader_charge_e": 1.38, "cell's_moment_μB": 3.0, "guest's_Hirshfeld_moment_μB": 2.46, "highest_filled_level": {"over_the_film's_valence_edge_eV": -0.89, "share_on_the_guest": 0.51}}}}, "+4": {"mean_from_its_crystal_eV": {"r²SCAN": 6.26, "r²SCAN+rVV10": 6.15, "PBEsol": 6.12}, "mean_from_the_free_atom_eV": {"r²SCAN": 0.64, "r²SCAN+rVV10": 0.16, "PBEsol": -0.99, "HSE06": 0.53, "DD-PBE0": 0.5}, "r²SCAN_lowest_sites": {"cell 1": {"charge_correction_in_that_eV": 3.24, "film's_bonds_changed": {"broken": {"Si–H": 1, "Si–C": 3, "Si–N": 1}, "made": {"Si–C": 2, "Si–H": 1, "Si–N": 1}}, "neighbours_Å": "N 1.92, N 1.93, C 1.96, N 2.25", "guest's_Bader_charge_e": 1.69, "cell's_moment_μB": 2.0, "guest's_Hirshfeld_moment_μB": 1.19, "highest_filled_level": {"over_the_film's_valence_edge_eV": -1.83, "share_on_the_guest": 0.38}, "lowest_empty_level": {"over_the_film's_valence_edge_eV": -0.81, "share_on_the_guest": 0.38}}, "cell 2": {"from_its_crystal_eV": 7.28, "charge_correction_in_that_eV": 3.09, "film's_bonds_changed": {"broken": {"Si–C": 4, "Si–N": 2}, "made": {"Si–N": 1, "C–C": 1}}, "neighbours_Å": "C 1.88, H 1.88, N 1.99, N 2.25", "guest's_Bader_charge_e": 1.59, "cell's_moment_μB": 2.0, "guest's_Hirshfeld_moment_μB": 1.73, "lowest_empty_level": {"over_the_film's_valence_edge_eV": -0.74, "share_on_the_guest": 0.46}, "atoms_within_3.6_Å_of_the_guest_xyz": "C -0.37 1.42 -1.18; H 1.18 -1.47 -0.10; N 1.38 0.41 1.38; N -1.40 -1.32 -1.18; Si -1.94 0.20 -1.76; Si 1.94 -1.23 1.29; H -2.13 -1.77 -0.62; H -0.16 -2.09 2.14; H 1.35 -1.34 -2.33; H 3.00 -0.02 -0.72; H -0.93 1.56 2.53; Si 0.63 3.03 -0.48; H -2.01 2.15 1.29; N 2.82 -0.14 -1.71; H 2.69 1.96 -0.36; Si 1.99 2.00 1.88; C 0.88 -2.40 2.35; N 0.83 3.18 1.24; Si -0.37 1.78 -3.03; C 2.21 2.50 -1.17"}}}}, "doubts": ["Some of these results are doubtful; see the notes after them."], "notes_on_the_results": {"doubts": ["No lower charge than the stablest was tried.", "At charge 0 in cell 1, the guest binds to or undoes a flaw of the cell's own (C with 5 bonds, N with 2 bonds), which may hold some of the charge, and may be rarer in a real film.", "At charge 0 in cell 1, the film is close to its structure at another charge, which ends 5.10 eV lower in r²SCAN once the guest is taken out, and that gain isn't counted here either.", "At charge 0 in cell 2, the guest binds to or undoes a flaw of the cell's own (N with 4 bonds, Si with 5 bonds), which may hold some of the charge, and may be rarer in a real film.", "At charge +1 in cell 1, the guest binds to or undoes a flaw of the cell's own (N with 2 bonds), which may hold some of the charge, and may be rarer in a real film.", "At charge +1 in cell 1, a site that was lower only by the film's own settling was passed over.", "At charge +1 in cell 2, the guest binds to or undoes a flaw of the cell's own (N with 4 bonds, Si with 5 bonds), which may hold some of the charge, and may be rarer in a real film.", "At charge +2 in cell 1, the guest binds to or undoes a flaw of the cell's own (N with 2 bonds), which may hold some of the charge, and may be rarer in a real film.", "At charge +2 in cell 1, a site that was lower only by the film's own settling was passed over.", "At charge +2 in cell 2, the guest binds to or undoes a flaw of the cell's own (N with 4 bonds, Si with 5 bonds), which may hold some of the charge, and may be rarer in a real film.", "At charge +3 in cell 1, the guest binds to or undoes a flaw of the cell's own (N with 2 bonds), which may hold some of the charge, and may be rarer in a real film.", "At charge +3 in cell 1, a site that was lower only by the film's own settling was passed over.", "At charge +3 in cell 2, the guest binds to or undoes a flaw of the cell's own (N with 4 bonds, Si with 5 bonds), which may hold some of the charge, and may be rarer in a real film.", "At charge +3, the cells' sites rank quite differently in PBEsol than in r²SCAN, so the mean there is probably too high, and its levels unsure.", "At charge +4 in cell 1, the guest binds to or undoes a flaw of the cell's own (N with 2 bonds), which may hold some of the charge, and may be rarer in a real film.", "At charge +4 in cell 1, a site that was lower only by the film's own settling was passed over.", "At charge +4 in cell 2, the guest binds to or undoes a flaw of the cell's own (N with 4 bonds, Si with 5 bonds), which may hold some of the charge, and may be rarer in a real film."]}, "run_times": ["the guest's starting places, by geometry alone, 2 runs: 12 s each on 4 vCPUs (AMD EPYC).", "relaxations with a learned potential, and not DFT, 20 runs (133 atoms): 7 to 33 s each on one shared H100.", "relaxations at each charge, in r²SCAN at the searches' cutoff, in our DFT code, 2 runs (133 atoms): 1,635 to 9,891 s each on 16 vCPUs (AMD EPYC 9R45, Intel Xeon).", "relaxations at each charge, in r²SCAN at the searches' cutoff, in our DFT code, 7 runs (133 atoms): 233 to 2,892 s each on 4 vCPUs (AMD EPYC 9755, AMD EPYC 9845).", "single points in r²SCAN, then r²SCAN+rVV10, then PBEsol, with the search for lower states, in our DFT code, 12 runs (132 to 133 atoms): 62 to 470 s each on 8 vCPUs (AMD EPYC, AMD EPYC 9755, Intel Xeon).", "single points in HSE06, then DD-PBE0, with the search for lower states, in our DFT code, 2 runs (132 atoms): 12 s each on one H200.", "relaxations of the film with the guest taken out, in r²SCAN at the searches' cutoff, in our DFT code, 10 runs (132 atoms): 79 to 523 s each on 4 vCPUs (AMD EPYC, AMD EPYC 9755).", "single points in r²SCAN, with the search for lower states, in our DFT code, 10 runs (132 atoms): 37 to 317 s each on 8 vCPUs (AMD EPYC, AMD EPYC 9755, Intel Xeon).", "single points in HSE06, then DD-PBE0, with the search for lower states, in our DFT code, 10 runs (133 atoms): 27 to 52 s each on one H100.", "the free atom in r²SCAN, in our DFT code (1 atoms): 24 s on 8 vCPUs (AMD EPYC).", "the free atom in r²SCAN+rVV10, in our DFT code (1 atoms): 32 s on 8 vCPUs (AMD EPYC).", "the free atom in PBEsol, in our DFT code (1 atoms): 15 s on 8 vCPUs (AMD EPYC).", "the free atom in HSE06, in our DFT code (1 atoms): 23 s on 8 vCPUs (AMD EPYC).", "the free atom in DD-PBE0, in our DFT code (1 atoms): 25 s on 8 vCPUs (AMD EPYC).", "the guest's own crystal, relaxed in r²SCAN, in our DFT code (1 atoms): 11 s on 8 vCPUs (AMD EPYC).", "the guest's own crystal, relaxed in r²SCAN+rVV10, in our DFT code (1 atoms): 14 s on 8 vCPUs (AMD EPYC).", "the guest's own crystal, relaxed in PBEsol, in our DFT code (1 atoms): 8 s on 8 vCPUs (AMD EPYC)."]}